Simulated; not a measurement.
{"formula": "Sr3BiP", "space_group": "Pnma", "property": "surface energy and band edges", "of": {"face": "(1 0 0)", "termination": "2 Sr, with Bi at 1.06 Å beneath it as cut"}, "method": {"name": "r²SCAN+rVV10 on a slab, with HSE06 for the band edges that are marked so", "program": "dft", "known_error": "In our tests on ten faces, ionisation energies were on average 0.4 eV off in HSE06 and 0.8 in r²SCAN, and up to 1.1 and 1.7 too low (MgO), and seven faces' affinities 0.3 and 0.4 eV off on average, and up to 0.9 and 1.2; the surface energy is untested."}, "notes": ["The band edges are the crystal's own, and leave out the face's states in the gap.", "The cut breaks 6.8 Sr–Bi (3.38 to 3.72 Å) and 4.5 Sr–P (3.01 Å) bonds per nm², for the two new faces together.", "The slab is bare and stoichiometric. A learned potential (PET-OMat) chose its cut and starting positions, from which r²SCAN+rVV10 relaxed it, with its middle held. A reconstruction may have been missed.", "The remaining notes are on the crystal's structure and ground state.", "Without spin–orbit coupling, the gap in r²SCAN+rVV10 of a compound of Pb, Bi or Po can be far wider than the real one, as it is in PbTe and Bi₂Te₃.", "With spin–orbit coupling a gap in r²SCAN+rVV10 is usually too narrow, so it needn't be nearer the real one than the gap without."], "values": {"surface_energy_J_per_m2": 0.66, "ionisation_energy_eV": 2.52, "electron_affinity_eV": 1.43, "ionisation_energy_hse06_eV": 2.61, "electron_affinity_hse06_eV": 1.4, "gap_at_face_eV": 0.86, "empty_surface_states_below_conduction_bottom_eV": 0.23, "tensile_surface_stress_averaged_over_directions_N_per_m": 0.0, "outer_atoms_move_out_from_slab_middle_A": {"Sr": -0.48}}, "structure": {"cell": {"a": 8.311, "b": 11.267, "c": 7.872}, "sites": [["Sr", "4c", 0.043, 0.25, 0.1076], ["Sr", "8d", 0.1959, 0.0546, 0.6923], ["Bi", "4c", 0.4317, 0.25, 0.9802], ["P", "4a", 0, 0, 0]], "relaxed_in": "r²SCAN+rVV10", "starting_structure": "a guess, made by putting other elements into another crystal's structure, and relaxing or resizing it with learned potentials", "slab": {"atoms": 60, "thickness_A": 24.9, "surface_cell": {"a": 7.87, "b": 11.27, "gamma": 90.0}}}, "ground_state": {"method": "r²SCAN+rVV10", "program": "dft", "energy_above_hull_meV_per_atom": 0, "magnetic_order": "none"}, "notes_on_the_results": {"notes": ["The values leave out spin–orbit coupling, which takes the crystal's gap from 1.09 to 0.85 eV, and can move both band edges."]}, "run_times": {"this_property": ["The learned potential PET-OMat, first guess at the structure, which DFT may not use (20 atoms): 5 s on 4 vCPUs (AMD EPYC).", "The learned potential PET-OMat, screening and relaxations of candidate slabs, 3 runs (at most 128 atoms): from 28 s (1 face) to 6.8 min (13 faces) on 16 vCPUs (AMD EPYC), summing to 8.2 min.", "r²SCAN+rVV10 relaxation in a fixed cell, 6 runs (cell with vacuum): from 26 s (20 atoms, 6 k-points, 5 steps) to 1.7 min (60 atoms, 6 k-points, 6 steps) on 16 vCPUs (Intel Xeon), summing to 5.8 min.", "r²SCAN+rVV10 single point, 14 runs: from 11 s (20 atoms, 60 k-points) to 1.9 min (60 atoms, 12 k-points, cell with vacuum) on 16 vCPUs, summing to 11 min.", "r²SCAN+rVV10 single point, 2 runs (20 atoms): 29 s (3×3×3 k-mesh) and 32 s (6 k-points, cell with vacuum) on 4 vCPUs (Intel Xeon).", "r²SCAN+rVV10 single point with band energies, 3 runs (cell with vacuum): from 2.7 min (40 atoms, 16 k-points, bands at 16 k-points) to 4.6 min (60 atoms, 12 k-points, bands at 14 k-points) on 16 vCPUs (Intel Xeon), summing to 11 min.", "r²SCAN+rVV10 single point with band energies, 2 runs (20 atoms, bands at 1 k-point): 26 s (12 k-points) and 36 s (24 k-points) on 4 vCPUs (Intel Xeon).", "HSE06 single point (20 atoms, 3×3×3 k-mesh): 25 s on 32 vCPUs (Intel Xeon).", "HSE06 single point, 3 runs (cell with vacuum): from 92 s (20 atoms, 6 k-points) to 3.1 min (40 atoms, 6 k-points) on 16 vCPUs (Intel Xeon), summing to 7.2 min.", "Together these used 12 vCPU-hours.", "These runs were for 4 cuts of its faces together."]}}